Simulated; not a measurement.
{"formula": "Pr3SbO7", "space_group": "Cmcm", "property": "electric field gradients and quadrupole couplings", "method": {"name": "r²SCAN", "program": "our DFT code", "known_error": "In our tests on 74 crystals, 83 quadrupole couplings of various elements lay typically 10% from the measured ones, and within 25% four times in five, though small ones can be far off."}, "notes": ["The gradients are for atoms at rest. Vzz is the tensor's principal value of largest size. A coupling is the size of eQVzz/h, for the isotope's tabulated quadrupole moment Q (Stone, IAEA, INDC(NDS)-0833, 2021). A site's number counts its element's sites in the structure's order.", "Spin–orbit coupling is left out, which can move the gradients at and beside Sb. In our tests it moved some heavy elements' by next to nothing, and Bi's in Bi₂Se₃ by over half.", "Any hyperfine field from the 4f moments of Pr is left out.", "The remaining notes are on the crystal's structure and ground state.", "Pr is calculated as trivalent, with its 4f electrons held in the core, so their moment and levels are left out. Its PAW file is pslibrary's, regenerated with an added f projector that was set by agreement with VASP.", "Pr's filled 4f level can really lie above the anions' bands, and narrow the gap greatly.", "The gap in r²SCAN is usually too narrow, unless a real 4f level lies inside it.", "The ground state's values with spin–orbit coupling are our DFT code's without it, plus the changes that VASP finds in r²SCAN, since our DFT code can't add it with our PAW files that hold 4f electrons in the core."], "caution": "Some of these results are doubtful; see the notes after them.", "structure": {"cell": {"a": 11.05, "b": 7.595, "c": 7.716}, "sites": [["Pr", "4a", 0, 0, 0], ["Pr", "8g", 0.226, 0.2959, 0.25], ["Sb", "4b", 0, 0.5, 0], ["O", "4c", 0, 0.4221, 0.25], ["O", "8g", 0.1314, 0.0219, 0.25], ["O", "16h", 0.125, 0.3158, 0.5346]], "relaxed_in": "r²SCAN", "starting_structure": "a calculated one from the Materials Project"}, "values": {"sites": {"Pr1": {"Vzz_1e21_V_per_m2": null}, "Pr2": {"Vzz_1e21_V_per_m2": null}, "Sb": {"Vzz_1e21_V_per_m2": 11.9, "asymmetry": 0.09, "Vzz_axis": "towards a neighbouring O", "isotope": "121Sb", "quadrupole_coupling_size_MHz": 157, "highest_NQR_line_MHz": 47.0}, "O1": {"Vzz_1e21_V_per_m2": 9.07, "asymmetry": 0.02, "isotope": "17O", "quadrupole_coupling_size_MHz": 5.62, "highest_NQR_line_MHz": 1.68}, "O2": {"Vzz_1e21_V_per_m2": 1.51, "asymmetry": 0.96, "isotope": "17O", "quadrupole_coupling_size_MHz": 0.934, "highest_NQR_line_MHz": 0.249}, "O3": {"Vzz_1e21_V_per_m2": 7.87, "asymmetry": 0.23, "isotope": "17O", "quadrupole_coupling_size_MHz": 4.87, "highest_NQR_line_MHz": 1.45}}}, "ground_state": {"method": "r²SCAN", "program": "our DFT code", "energy_above_hull_meV_per_atom": 0, "magnetic_order_without_4f_moments": "none"}, "notes_on_the_results": {"notes": ["In 10²¹ V/m², Vzz comes out as −22.0 (asymmetry 0.94) at Pr1 and −19.2 (asymmetry 0.93) at Pr2. That isn't given as a value, since the 4f electrons are frozen as a round shell, which leaves out their own gradient.", "Among the atoms of Sb, Vzz lies along 2 different directions.", "By Löwdin's projections, Sb's p orbital along the axis of Vzz holds 0.59 electrons, and the two across it 0.60 each on average. These counts move charge from anions to cations, so they compare only between sites with like neighbours, and to about 0.03 electron. In our tests an imbalance of under 0.2 electron followed the gradient poorly.", "Where the asymmetry is near 1, Vzz's sign and axis say little."]}, "run_times": {"this_property": ["Our DFT code, r²SCAN single point with electric field gradients (22 atoms, 128 k-points): 25 s on 4 vCPUs (AMD EPYC).", "Our DFT code, r²SCAN single point (22 atoms, 128 k-points): 33 s on 4 vCPUs (AMD EPYC).", "Together these used 3.9 vCPU-minutes."]}}